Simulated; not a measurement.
{"property": "local vibrational modes of a defect", "host": "germanium", "formula": "Ge", "defect": "N on a site of Ge paired with Sn on a site of Ge", "symbol": "N_Ge–Sn_Ge", "charge": "0", "space_group_of_the_host": "Fd-3m", "series": ["Local modes of N on a site of Ge paired with another defect, in germanium", "Local modes of N_Ge–Sn_Ge in germanium, by charge", "Local modes of N_Ge–Sn_Ge(0) across hosts"], "method": "Every value is calculated by DFT, and not measured, in the plane-wave PAW program VASP 6.6.1, and is in the meta-GGA r²SCAN unless it's under another method's name. The cell has 64 sites, on the measured lattice (at 298 K, doi:10.1107/S0021889875010965), with a shifted 2×2×2 k-mesh, a cutoff of 500 eV and the PAW files Ge_d, N_GW_new and Sn_d. Each run began with a rough one in PBEsol. The form and spin that it starts from were the lowest at this charge in HSE06, in a search of many sites, shapes and spins in our DFT code, on an earlier build, in which this charge is stable for some Fermi levels. That leaves out states whose carrier spreads into the host's bands. Such a search misses a lower form in about 4% of cases. r²SCAN relaxed that start, and moved the light atom (N#1) by ±0.02 Å along three axes. The other force constants began as the perfect supercell's in r²SCAN, with guessed springs for new bonds. Those that a local mode needs were then calculated, by further moves along it, until at least 95% of it lay along calculated moves. That analysis is by our own code. To compare methods, r²SCAN, the screened hybrid HSE06 and the GGAs PBEsol and RPBE were each set to relax the defect in a cell of 64 sites with one k-point, and to move it there along the highest of those modes, up to three (only the highest of a degenerate set), allowing for a small change in their shape. All keep that one lattice. Each method's own would change its values. There is no dispersion term, spin–orbit coupling, temperature or zero-point expansion of the lattice.", "lab_check": "For modes of heavier atoms, r²SCAN passed a check against 45 measured lines in semiconductors, with none in an oxide. It found no mode for one. Its harmonic values of the rest were 2.0% off on average and 9% at worst, and its changes between defects in one host were 8% off, with the right sign in 269 of the 270 that were over 3%. HSE06 was about 2% off, and PBEsol and RPBE 3 to 4% too low. Over both H and heavier atoms, 45 isotope shifts were 4.6% off. Most of the measured lines were read in abstracts, reviews and tables, and no mode in a gap of the host's bands was among them.", "known_error": "No larger cell was tried in this host. In silicon, a cell of this size with this k-mesh mostly gave wavenumbers up to 3% lower than one of 216 sites, and another structure for H beside Pt or Ag. Harder PAW files at 950 eV changed 115 defects' modes by 0.5% on average and 7% at most. Moving every atom changed three defects' by at most 0.2%. A mode near a band's edge can count as local in one cell and not in another, and one can be missed if it's weakly localised, above all in a gap, or if it lies mostly on a displaced neighbour. Under 1,000 cm⁻¹ HSE06's values, which come from its forces, are now and then rough. ", "definitions": "A local mode here lies outside the perfect crystal's phonon bands (over 1% above their top, or in a gap and 2.5% clear of them), and has at least 30% of its kinetic energy on the light atoms and their neighbours. The defect's other atoms may have modes of their own, which are given apart, and only where they were calculated and lie over 2% above the bands. The point group is that of the atoms within about 3 Å of the defect, to 0.05 Å. Modes that it makes degenerate are given as one, at their mean, since the cell's shape and its k-points can split them, and can lower the point group too. Wavenumbers are harmonic unless they're called anharmonic, and are for each element's commonest isotope. Whether a mode shows in infrared absorption or Raman scattering isn't calculated. A light atom's force constants and own wavenumbers are with every other atom held, along its three principal axes, and aren't lines of a spectrum. Its quartiles are those of the wavenumbers among which its kinetic energy along that axis is shared once all atoms move. Inside the host's bands these are rough, since they rest mostly on the perfect crystal's force constants, and are no sharp lines. A small v is a vacancy.", "notes": ["In the search this charge was stable over less than 0.15 eV of Fermi levels in HSE06, so it may not occur in equilibrium."], "structure_in_r²SCAN": {"shape": "One N lies on a 4-fold site of Ge, with 3 Ge at 2.11 Å and 1 Sn at 2.29 Å. One Sn lies 0.30 Å from a 4-fold site of Ge, with 1 N at 2.29 Å and 3 Ge at 2.63 Å. Those two atoms are 2.29 Å apart.", "point_group": "C3v", "atoms_Å": {"N#1": "0.000 0.000 0.000", "Ge#2": "1.175 1.175 1.300", "Ge#3": "1.175 -1.300 -1.176", "Ge#4": "-1.300 1.175 -1.176", "Sn#5": "-1.323 -1.324 1.323"}, "largest_force_left_eV/Å": 0.008}, "electrons_in_r²SCAN": {"net_spin_μB": 1, "moments_in_the_atoms'_spheres_μB": {"N#1": 0.06, "Ge#2": 0.05, "Ge#3": 0.05, "Ge#4": 0.05}, "least_gap_within_one_spin_at_the_k_point_eV": 0.46, "energies_of_other_net_spins_above_it_unrelaxed_with_64_sites_and_one_k_point_eV": {"3 μB": 1.09}}, "top_of_the_host's_phonon_bands_in_r²SCAN": "297 cm⁻¹, from the force constants of a perfect cell of 216 sites.", "local_modes": [{"r²SCAN_wavenumber_cm⁻¹": 406, "degeneracy": 1, "lies": "37% above the host's phonon bands", "shares_of_its_kinetic_energy": {"N#1": 0.92}, "moves_for_a_longest_of_1": {"N#1": "0.58 0.58 -0.57", "Ge#2": "-0.03 -0.03 0.03", "Ge#3": "-0.03 -0.03 0.03", "Ge#4": "-0.03 -0.03 0.03"}, "changes_of_bonds_with_those_moves": {"N#1–Ge#2": -0.31, "N#1–Ge#4": -0.31, "N#1–Ge#3": -0.3, "N#1–Sn#5": 1.05}, "direction_of_N#1's_move": "0° from a ⟨111⟩ direction", "isotopes_in_r²SCAN": [{"change": "¹⁵N in place of ¹⁴N at N#1", "wavenumber_cm⁻¹": 393, "shift_cm⁻¹": -12.6}], "by_method_with_64_sites_and_one_k_point_cm⁻¹": {"r²SCAN": 425, "HSE06": 432, "PBEsol": 410, "RPBE": 417}, "methods'_range_as_%_of_their_mean": 5.2}, {"r²SCAN_wavenumber_cm⁻¹": 363, "degeneracy": 2, "split_in_this_cell_into_cm⁻¹": [363, 362], "lies": "22% above the host's phonon bands", "shares_of_its_kinetic_energy": {"N#1": 0.88, "Ge#2": 0.03, "Ge#4": 0.03, "Ge#3": 0.03}, "isotopes_in_r²SCAN": [{"change": "¹⁵N in place of ¹⁴N at N#1", "wavenumber_cm⁻¹": 352, "shift_cm⁻¹": -10.7}], "by_method_with_64_sites_and_one_k_point_cm⁻¹": {"r²SCAN": 364, "HSE06": 373, "PBEsol": 371, "RPBE": 374}, "methods'_range_as_%_of_their_mean": 2.7}], "light_atoms_in_r²SCAN": [{"atom": "N#1", "neighbours_Å": {"Ge#2": 2.11, "Ge#4": 2.111, "Ge#3": 2.111, "Sn#5": 2.292}, "principal_axes": [{"axis": "-0.58 -0.58 0.58", "force_constant_eV/Å²": 7.98, "own_wavenumber_cm⁻¹": 394, "quartiles_cm⁻¹": [410, 410, 410]}, {"axis": "-0.70 -0.01 -0.71", "force_constant_eV/Å²": 6.21, "own_wavenumber_cm⁻¹": 347, "quartiles_cm⁻¹": [360, 360, 360]}, {"axis": "-0.42 0.81 0.41", "force_constant_eV/Å²": 6.19, "own_wavenumber_cm⁻¹": 347, "quartiles_cm⁻¹": [360, 360, 360]}]}], "bonds_by_method_with_64_sites_and_one_k_point_Å": {"mean from N#1 to Ge#2, Ge#4 and Ge#3": {"r²SCAN": 2.112, "HSE06": 2.102, "PBEsol": 2.096, "RPBE": 2.106}}, "host_crystal": {"primitive_cell_Å": ["0.0000 2.8289 -2.8289", "-2.8285 -2.8288 0.0000", "0.0000 2.8289 2.8289"], "supercell_matrices": {"64 sites": [[2, 4, 2], [2, 0, 2], [2, 0, -2]]}}, "run_times": ["r²SCAN relaxation, force constants and local modes, in VASP, in the small cell, on a 2×2×2 k-mesh (64 atoms): 10,363 s on 32 vCPUs (AMD EPYC).", "r²SCAN relaxation and displacements, in VASP, in the small cell (64 atoms): 2,538 s on 32 vCPUs (AMD EPYC).", "HSE06 relaxation and displacements, in VASP, in the small cell (64 atoms): 8,305 s on 32 vCPUs (AMD EPYC).", "PBEsol relaxation and displacements, in VASP, in the small cell (64 atoms): 1,136 s on 32 vCPUs (AMD EPYC).", "RPBE relaxation and displacements, in VASP, in the small cell (64 atoms): 809 s on 32 vCPUs (AMD EPYC).", "r²SCAN single point at another spin, in VASP, in the small cell (64 atoms): 564 s on 32 vCPUs (AMD EPYC)."]}